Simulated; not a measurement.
{"formula": "Cs3LiSn4", "space_group": "Cmcm", "property": "electric field gradients and quadrupole couplings", "method": {"name": "r²SCAN", "program": "dft", "known_error": "In our tests on 74 crystals, 83 quadrupole couplings of various elements lay typically 10% from the measured ones, and within 25% four times in five, though small ones can be far off."}, "notes": ["The gradients are for atoms at rest. Vzz is the tensor's principal value of largest size. A coupling is the size of eQVzz/h, for the isotope's tabulated quadrupole moment Q (Stone, IAEA, INDC(NDS)-0833, 2021). A site's number counts its element's sites in the structure's order.", "Spin–orbit coupling is left out, which can move the gradients at and beside Sn. In our tests it moved some heavy elements' by next to nothing, and Bi's in Bi₂Se₃ by over half."], "caution": "Some of these results are doubtful; see the notes after them.", "values": {"sites": {"Cs1": {"Vzz_1e21_V_per_m2": 1.72, "asymmetry": 0.41, "isotope": "133Cs", "quadrupole_coupling_size_MHz": 0.143, "highest_NQR_line_MHz": 0.03}, "Cs2": {"Vzz_1e21_V_per_m2": -5.02, "asymmetry": 0.22, "isotope": "133Cs", "quadrupole_coupling_size_MHz": 0.416, "highest_NQR_line_MHz": 0.089}, "Li": {"Vzz_1e21_V_per_m2": -0.147, "asymmetry": 0.03, "Vzz_axis": "at 33° to its shortest bond (to Sn)", "isotope": "7Li", "quadrupole_coupling_size_MHz": 0.142, "highest_NQR_line_MHz": 0.071}, "Sn1": {"Vzz_1e21_V_per_m2": -2.77, "asymmetry": 0.41}, "Sn2": {"Vzz_1e21_V_per_m2": 4.28, "asymmetry": 0.81}}}, "structure": {"cell": {"a": 7.482, "b": 16.69, "c": 10.644}, "sites": [["Cs", "4c", 0, 0.2238, 0.25], ["Cs", "8f", 0, 0.3859, 0.5446], ["Li", "4a", 0, 0, 0], ["Sn", "8f", 0, 0.1594, 0.6138], ["Sn", "8g", 0.1998, 0.9667, 0.25]], "relaxed_in": "r²SCAN", "starting_structure": "a calculated one, made by putting other elements into a structure from the Materials Project or the Crystallography Open Database and relaxing it with the learned potential PET-OMat"}, "ground_state": {"method": "r²SCAN", "program": "dft", "energy_above_hull_meV_per_atom": 0, "magnetic_order": "none"}, "notes_on_the_results": {"notes": ["Among the atoms of Li, Vzz lies along 2 different directions.", "Where the asymmetry is near 1, Vzz's sign and axis say little.", "The remaining notes are on the crystal's structure and ground state.", "At its size, the gap in r²SCAN is typically 20 to 40% too narrow, by our tests, and can be under half the real one."]}, "run_times": {"this_property": ["r²SCAN single point with electric field gradients (16 atoms, 72 k-points): 15 s on 4 vCPUs (AMD EPYC)."]}}